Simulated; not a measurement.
{"material": "amorphous Ge₃₃S₃₁Te₂₉Se₇", "nominal_atomic_percent": {"Ge": 33.0, "S": 31.0, "Se": 7.0, "Te": 29.0}, "how_its_cells_were_made": "A learned potential (a NEP) cooled 6 melts of about 100 atoms (starting temperature 1200 K) at 0.7 K/ps, under 0.3 GPa, and another, PET-MAD, annealed them. VASP, in r²SCAN+rVV10 without spin, then relaxed each glass's atoms and volume at 0 K. The melts were cooled under a load, which was chosen to bring six trial glasses near their measured densities. So fast a quench leaves more disorder than a real glass has, and the composition may really crystallise or unmix.", "cell": "Number 4 of 6. One cell's values scatter about the glass's.", "atoms_in_the_cell": {"Ge": 33, "S": 31, "Se": 7, "Te": 29}, "structure": {"method": "A learned potential's quench, last relaxed in r²SCAN+rVV10 by our DFT code.", "cubic_cell_side_angstrom": 14.737, "positions_angstrom": {"Ge": [[12.04, 8.54, 2.1], [5.99, 12.0, 5.63], [12.24, 4.74, 2.7], [1.88, 10.78, 8.31], [2.17, 2.71, 7.35], [3.54, 8.25, 1.45], [12.11, 11.41, 10.14], [7.78, 13.57, 4.91], [11.72, 12.77, 1.67], [14.17, 5.89, 10.63], [0.82, 9.32, 11.35], [4.86, 2.86, 13.06], [14.46, 14.33, 0.11], [3.08, 0.08, 13.22], [7.7, 0.95, 2.43], [13.37, 7.9, 13.64], [8.42, 3.74, 10.08], [5.52, 1.48, 1.45], [6.94, 5.86, 12.33], [13.97, 3.07, 9.22], [11.11, 1.91, 2.21], [3.18, 10.31, 4.15], [2.87, 14.03, 7.0], [6.12, 8.3, 0.1], [8.88, 10.99, 7.04], [0.19, 6.66, 1.92], [11.56, 13.64, 12.97], [1.33, 13.29, 5.14], [7.23, 7.55, 10.57], [14.48, 0.17, 7.82], [6.06, 1.17, 11.7], [10.04, 10.12, 9.79], [9.63, 13.94, 8.84]], "S": [[12.86, 0.59, 13.64], [11.7, 14.61, 3.03], [8.52, 4.26, 12.24], [1.31, 13.48, 13.46], [5.61, 8.17, 2.3], [7.3, 6.43, 14.46], [11.71, 12.95, 8.62], [10.31, 12.89, 14.67], [14.1, 6.04, 14.67], [10.26, 9.37, 7.65], [2.75, 2.24, 13.57], [0.19, 9.49, 13.49], [1.64, 3.09, 9.43], [14.3, 5.14, 3.45], [13.8, 12.35, 0.96], [12.81, 11.97, 12.18], [10.98, 6.62, 2.75], [0.41, 1.74, 6.34], [1.51, 13.91, 8.77], [9.17, 2.03, 1.15], [13.91, 3.86, 11.42], [2.5, 10.12, 1.99], [7.16, 10.09, 5.97], [14.23, 8.69, 2.49], [11.22, 3.25, 4.03], [6.04, 3.24, 0.16], [13.4, 0.79, 9.61], [4.74, 11.91, 3.79], [7.12, 1.85, 9.83], [1.37, 11.03, 5.19], [4.05, 8.33, 14.0]], "Se": [[12.39, 3.32, 0.77], [2.5, 6.24, 2.13], [9.83, 12.85, 5.91], [12.43, 7.18, 11.62], [4.1, 1.31, 7.05], [11.49, 8.96, 14.59], [8.26, 11.73, 9.29]], "Te": [[7.91, 13.09, 2.38], [10.71, 3.09, 8.99], [4.62, 12.25, 7.8], [3.91, 2.25, 3.29], [2.49, 4.82, 5.9], [4.06, 8.28, 5.44], [1.79, 6.96, 10.99], [7.49, 5.78, 8.67], [13.95, 9.73, 9.24], [7.55, 10.38, 14.37], [7.75, 1.4, 4.99], [9.42, 8.46, 11.57], [0.49, 1.28, 1.89], [2.59, 11.11, 11.01], [4.97, 13.97, 0.18], [5.64, 4.46, 3.28], [5.13, 9.17, 10.49], [13.7, 6.05, 8.04], [5.23, 4.77, 5.99], [9.88, 0.21, 11.48], [10.99, 5.84, 8.22], [4.06, 14.52, 10.83], [2.69, 8.12, 7.96], [2.25, 14.11, 2.79], [13.62, 13.27, 6.01], [6.2, 11.24, 12.14], [11.05, 10.72, 3.26], [4.6, 4.93, 11.64], [7.57, 14.4, 13.24]]}}, "density": {"method": "The volume that VASP's r²SCAN+rVV10 gave after the learned potential's quench.", "known_error": "It was about 4% under the measured density in 32 chalcogenide glasses and films.", "g_per_cm3": 3.97}, "thermal_conductivity": {"method": "Calculated by the harmonic theory of Allen and Feldman, in r²SCAN+rVV10 without spin, by our plane-wave PAW DFT code. That relaxed the cell's atoms again at its volume, to 0.003 eV/Å, and found its force constants by perturbation theory, at 300 eV and Γ. They were interpolated to 4×4×4 wavevectors, with the long-ranged forces of the Born charges. A mode's diffusivity sums its couplings to the others by the heat flux, and we gave that sum's delta function a Gaussian's standard deviation of 0.45 meV, which is four spacings of the lower half of the modes. The modes have Bose–Einstein statistics, and the structure is frozen at every temperature. Anharmonicity, the long free paths of sound waves, any electrons' heat and a film's interfaces are left out.", "known_error": "It usually reads low, and it failed its check on changes. For about 35 chalcogenide glasses and films at room temperature, it gave a median of about 0.75 of the measured value, and 0.6 to 1.15 for eight in ten. Most bulk selenides read about 0.7, as did Ge₂Sb₂Te₅, the best-measured film, while one laboratory's films and two Te-rich glasses mostly read high. It followed the changes among bulk Ge–Ga–Se glasses, but among like tellurides it did worse than assuming none. Other temperatures are unchecked, and many such glasses soften or crystallise below 600 K.", "at_300_k_w_per_m_k": 0.144, "along_x_y_and_z_at_300_k_w_per_m_k": [0.157, 0.162, 0.114], "by_temperature_w_per_m_k": {"100 K": 0.126, "150 K": 0.136, "200 K": 0.14, "250 K": 0.143, "300 K": 0.144, "400 K": 0.146, "500 K": 0.147, "600 K": 0.147}}, "dielectric_response": {"method": "Perturbation theory in r²SCAN+rVV10 by our DFT code, on one shifted k-point, with the ions' part from the harmonic modes at Γ. One soft mode can dominate that part in a cell.", "known_error": "These weren't checked against measurements, and defect levels in a quenched cell's gap can inflate them. In 99 chalcogenide cells the electronic constant was a median 6% above that of a method in VASP, and the static one 9%. In this cell, the program warned that the k-points may be too few for this response.", "electronic_dielectric_constant": 7.77, "static_dielectric_constant": 12.2, "mean_born_charges_e": {"Ge": 2.3, "S": -1.68, "Se": -1.29, "Te": -0.51}}, "run_times": ["r²SCAN+rVV10 relaxation, perturbation theory with a field and Allen–Feldman sums in our DFT code (100 atoms): 711 s on 16 vCPUs (AMD EPYC)."]}